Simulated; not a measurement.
{"material": "amorphous Hf₈₅Al₁₅ oxynitride with 22% N", "nominal_atomic_percent": {"Al": 5.49, "Hf": 31.09, "N": 13.95, "O": 49.47}, "how_its_cells_were_made": "The learned potential PET-MAD-S 1.6 cooled 6 melts of about 99 atoms (starting temperature 4200 to 4500 K) at 92 to 300 K/ps, with its pressure corrected to DFT's, to 45% of their starting temperature, and then to 300 K in a few ps. VASP, in r²SCAN+rVV10 without spin, then relaxed each glass's atoms and volume at 0 K. Springs kept the hot anions from pairing. So fast a quench leaves more disorder than a real glass has, and the composition may really crystallise or unmix.", "cell": "Number 4 of 6. One cell's values scatter about the glass's.", "atoms_in_the_cell": {"Al": 6, "Hf": 31, "N": 14, "O": 50}, "structure": {"method": "A learned potential's quench, last relaxed in r²SCAN+rVV10 by our DFT code.", "cubic_cell_side_angstrom": 10.743, "positions_angstrom": {"Al": [[8.5, 8.22, 9.29], [6.52, 3.62, 0.15], [1.51, 1.41, 3.2], [1.93, 8.16, 2.24], [3.34, 9.66, 6.97], [6.77, 6.7, 4.25]], "Hf": [[6.64, 5.6, 8.5], [10.08, 10.27, 1.45], [1.39, 9.65, 4.75], [9.44, 3.28, 7.71], [1.56, 4.63, 5.47], [10.72, 9.92, 8.11], [2.44, 7.04, 7.63], [8.71, 1.13, 10.02], [7.15, 1.82, 2.8], [1.48, 2.43, 10.66], [9.43, 6.64, 6.58], [4.15, 1.52, 5.23], [9.66, 3.12, 4.38], [3.4, 5.92, 10.67], [1.51, 1.88, 7.57], [7.01, 1.53, 6.63], [0.58, 7.39, 10.41], [4.04, 3.85, 7.8], [6.65, 6.8, 1.12], [4.27, 4.38, 2.71], [4.95, 1.2, 9.39], [9.7, 7.01, 3.22], [6.38, 9.97, 0.88], [8.75, 9.91, 4.78], [6.79, 4.1, 5.13], [4.16, 1.44, 1.68], [6.06, 8.92, 6.66], [4.96, 9.39, 3.72], [9.4, 4.75, 0.06], [2.8, 9.75, 10.13], [1.02, 4.92, 2.34]], "N": [[7.24, 5.31, 10.5], [4.63, 10.22, 5.71], [10.51, 5.21, 4.17], [8.38, 3.03, 5.97], [7.57, 10.36, 6.43], [6.07, 2.18, 4.8], [6.37, 8.32, 4.81], [5.71, 0.28, 2.76], [2.42, 3.17, 8.8], [10.29, 6.2, 1.41], [1.43, 8.63, 8.82], [4.5, 10.54, 0.35], [9.5, 9.77, 9.88], [5.67, 2.96, 1.67]], "O": [[10.27, 1.29, 8.09], [1.72, 6.05, 9.46], [3.91, 10.41, 8.52], [0.37, 0.03, 3.14], [3.09, 8.93, 3.24], [7.71, 6.56, 2.77], [10.41, 1.24, 0.45], [3.08, 5.35, 6.69], [5.58, 5.37, 3.98], [2.62, 5.08, 3.79], [2.01, 6.64, 1.4], [8.06, 0.45, 1.3], [2.17, 8.41, 6.1], [0.73, 8.06, 3.51], [8.99, 9.09, 2.73], [4.92, 5.8, 1.3], [6.75, 0.37, 9.82], [9.25, 7.91, 5.05], [5.02, 1.82, 7.31], [9.52, 8.3, 7.69], [5.59, 3.25, 9.41], [0.88, 2.92, 3.76], [5.93, 4.46, 6.94], [7.09, 7.53, 8.09], [2.89, 2.86, 6.15], [10.45, 10.12, 5.81], [7.91, 2.17, 8.39], [2.56, 0.53, 4.29], [8.02, 3.66, 3.38], [0.16, 3.65, 1.13], [1.95, 0.07, 6.79], [3.68, 2.55, 3.43], [4.52, 5.62, 8.97], [9.54, 6.76, 9.78], [7.78, 5.89, 5.45], [2.78, 4.24, 1.19], [8.59, 5.15, 7.86], [1.13, 9.11, 0.91], [8.79, 1.13, 3.95], [3.5, 7.9, 10.5], [7.24, 8.3, 10.65], [4.23, 8.09, 7.44], [2.09, 1.35, 1.58], [3.63, 2.08, 10.61], [1.55, 0.65, 9.44], [10.42, 3.7, 9.44], [0.3, 3.2, 6.38], [8.18, 2.95, 0.31], [0.64, 6.14, 6.68], [5.72, 8.38, 2.04]]}}, "density": {"method": "The volume that VASP's r²SCAN+rVV10 gave after the learned potential's quench.", "known_error": "It was 4% from the measured density (root mean square) in 45 oxide glasses and dense films.", "g_per_cm3": 8.96}, "thermal_conductivity": {"method": "Calculated by the harmonic theory of Allen and Feldman, in r²SCAN+rVV10 without spin, by our plane-wave PAW DFT code. That relaxed the cell's atoms again at its volume, to 0.003 eV/Å, and found its force constants by perturbation theory, at 500 eV and Γ. They were interpolated to 4×4×4 wavevectors, with the long-ranged forces of the Born charges. A mode's diffusivity sums its couplings to the others by the heat flux, and we gave that sum's delta function a Gaussian's standard deviation of 1.2 meV, which is four spacings of the lower half of the modes. The modes have Bose–Einstein statistics, and the structure is frozen at every temperature. Anharmonicity, the long free paths of sound waves, any electrons' heat and a film's interfaces are left out.", "known_error": "It usually reads low, and it failed its check on films. For about 55 bulk oxide glasses at room temperature, it gave a median 0.8 of the measured value, and 0.65 to 1.1 for eight in ten. About a quarter of those were measured as diffusivities, which we multiplied by our own heat capacities. For 19 oxide and nitride films the median was 0.8 too, but that range was 0.5 to 1.6, and it predicted the changes between one laboratory's films no better than assuming none. In–Zn and In–Ga–Zn oxides read 0.45 to 0.75, and no oxide of Hf or Zr could be checked. Other temperatures are nearly unchecked, and the cold values can be much lower still, as Si₃N₄'s was at 100 K.", "at_300_k_w_per_m_k": 0.815, "along_x_y_and_z_at_300_k_w_per_m_k": [0.819, 0.833, 0.794], "by_temperature_w_per_m_k": {"100 K": 0.395, "150 K": 0.544, "200 K": 0.662, "250 K": 0.751, "300 K": 0.815, "400 K": 0.897, "500 K": 0.944, "600 K": 0.972}}, "dielectric_response": {"method": "Perturbation theory in r²SCAN+rVV10 by our DFT code, on a shifted 2×2×2 mesh, with the ions' part from the harmonic modes at Γ. One soft mode can dominate that part in a cell.", "known_error": "These weren't themselves checked against measurements. In 356 oxide cells both constants were a median 2% above those of a method in VASP, whose static constant erred by about 25% against measured oxides. That one was 1.6 to 1.8 times too high for five of nine films with much La or Zr, and only 0.4 to 0.6 of the four highest measured constants, those of Nb₂O₅, SrTa₂O₆, LaLuO₃ and a bismuth borate.", "electronic_dielectric_constant": 4.87, "static_dielectric_constant": 23.5, "mean_born_charges_e": {"Al": 2.94, "Hf": 4.91, "N": -3.04, "O": -2.54}}, "notes_on_the_results": {"remarks": ["1 of the 6 melts showed Bragg peaks at first, and ended amorphous only when cooled again, faster."]}, "run_times": ["r²SCAN+rVV10 relaxation, perturbation theory with a field and Allen–Feldman sums in our DFT code (101 atoms): 843 s on 16 vCPUs (AMD EPYC)."]}